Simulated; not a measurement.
{"formula": "BaLaBS4", "space_group": "P2_1/m", "property": "surface energy and band edges", "of": {"face": "(1 0 -1)", "termination": "La, with 2 S at 0.43 Å beneath it as cut"}, "method": {"name": "r²SCAN on a slab, with HSE06 for the band edges that are marked so", "program": "dft", "known_error": "In our tests on ten faces, ionisation energies were on average 0.4 eV off in HSE06 and 0.8 in r²SCAN, and up to 1.1 and 1.7 too low (MgO), and seven faces' affinities 0.3 and 0.4 eV off on average, and up to 0.9 and 1.2; the surface energy is untested."}, "notes": ["The cut breaks 10.5 La–S (2.98 to 3.37 Å) and 3.5 Ba–S (3.23 Å) bonds per nm², for the two new faces together.", "The slab is bare and stoichiometric. A learned potential (PET-OMat) chose its cut and starting positions, from which r²SCAN relaxed it, with its middle held. A reconstruction may have been missed.", "The remaining notes are on the crystal's structure and ground state.", "The gap in r²SCAN is typically 20 to 30% too narrow, by our tests."], "values": {"surface_energy_J_per_m2": 0.48, "ionisation_energy_eV": 4.39, "electron_affinity_eV": 1.81, "ionisation_energy_hse06_eV": 4.75, "electron_affinity_hse06_eV": 1.65, "gap_at_face_eV": 2.59, "tensile_surface_stress_averaged_over_directions_N_per_m": 0.5, "outer_atoms_move_out_from_slab_middle_A": {"La": -0.3}}, "structure": {"cell": {"a": 6.136, "b": 6.484, "c": 8.634, "beta": 108.96}, "sites": [["Ba", "2e", 0.2011, 0.25, 0.4206], ["La", "2e", 0.281, 0.25, 0.9552], ["B", "2e", 0.6961, 0.25, 0.7986], ["S", "2e", 0.8564, 0.25, 0.0383], ["S", "2e", 0.8943, 0.25, 0.6622], ["S", "4f", 0.4991, 0.509, 0.2482]], "relaxed_in": "r²SCAN", "starting_structure": "a calculated one from the Alexandria database", "slab": {"atoms": 42, "thickness_A": 17.0, "surface_cell": {"a": 6.48, "b": 8.82, "gamma": 90.0}}}, "ground_state": {"method": "r²SCAN", "program": "dft", "energy_above_hull_meV_per_atom": 0, "magnetic_order": "none"}, "notes_on_the_results": {"notes": ["Another cut of this face gives 0.43 J/m²."]}, "run_times": {"this_property": ["The learned potential PET-OMat, first guess at the structure, which DFT may not use (14 atoms): 8 s on 4 vCPUs (Intel Xeon).", "The learned potential PET-OMat, screening and relaxations of candidate slabs, 3 runs (at most 128 atoms): from 32 s (1 face) to 4.4 min (12 faces) on 16 vCPUs (AMD EPYC), summing to 6.1 min.", "r²SCAN relaxation in a fixed cell, 8 runs (cell with vacuum): from 15 s (28 atoms, 9 k-points, 5 steps) to 39 s (70 atoms, 4 k-points, 6 steps) on 16 vCPUs (AMD EPYC), summing to 2.9 min.", "r²SCAN single point, 9 runs (cell with vacuum): from 11 s (28 atoms, 16 k-points) to 22 s (70 atoms, 9 k-points) on 16 vCPUs (AMD EPYC), summing to 2.2 min.", "r²SCAN single point, 6 runs: from 12 s (14 atoms, 54 k-points) to 20 s (28 atoms, 4 k-points, cell with vacuum) on 4 vCPUs (AMD EPYC), summing to 91 s.", "r²SCAN single point with band energies, 4 runs (cell with vacuum): from 24 s (42 atoms, 16 k-points, bands at 16 k-points) to 82 s (70 atoms, 9 k-points, bands at 20 k-points) on 16 vCPUs (AMD EPYC), summing to 2.9 min.", "r²SCAN single point with band energies, 2 runs (14 atoms, bands at 1 k-point): 8 s (24 k-points) and 10 s (30 k-points) on 4 vCPUs (AMD EPYC).", "HSE06 single point with band energies (14 atoms, 30 k-points, bands at 2 k-points): 15 s on 16 vCPUs (AMD EPYC).", "HSE06 single point, 4 runs (4 k-points, cell with vacuum): from 22 s (28 atoms) to 97 s (42 atoms) on 16 vCPUs (AMD EPYC), summing to 2.8 min.", "Together these used 4.7 vCPU-hours.", "These runs were for 4 cuts of its faces together."]}}